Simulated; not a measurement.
{"formula": "BaAu5In", "space_group": "I-4m2", "property": "band gap", "method": {"name": "HSE06, without phonons or spin–orbit coupling", "program": "dft", "known_error": "In our tests HSE06 closed several narrow gaps, of up to 0.3 eV, and an optical one of 0.75 eV. A zero can also be false where the real crystal has a lower symmetry."}, "structure": {"cell": {"a": 7.364, "c": 5.582}, "sites": [["Ba", "2a", 0, 0, 0], ["Au", "2c", 0, 0.5, 0.25], ["Au", "8g", 0.3082, 0.3082, 0], ["In", "2d", 0, 0.5, 0.75]], "relaxed_in": "r²SCAN", "starting_structure": "a guess, made by putting other elements into another crystal's structure, and relaxing or resizing it with learned potentials"}, "values": {"band_gap_eV": 0.0, "band_gap_with_spin_orbit_eV": null}, "ground_state": {"method": "r²SCAN", "program": "dft", "energy_above_hull_meV_per_atom": 21, "band_gap_eV": 0.0, "band_gap_with_spin_orbit_eV": 0.0, "magnetic_order": "none"}, "notes_on_the_results": {"notes": ["HSE06 with spin–orbit coupling wasn't run, since so plain a metal would have no gap with it either."]}, "run_times": {"this_property": ["HSE06 single point with band energies (7 atoms, 5×5×5 k-mesh, bands at 6 k-points): 38 s on 16 vCPUs (Intel Xeon)."]}}